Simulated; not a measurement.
{"formula": "BaMgH4", "space_group": "Cmcm", "property": "infrared spectrum", "method": {"name": "r²SCAN, from the harmonic vibrations at Γ and the Born charges", "program": "dft", "known_error": "In our tests of r²SCAN on 200 measured infrared and Raman lines of 41 crystals, half of the frequencies were within 1.6% and nine in ten within 7%, soft ones worst, but no intensity was compared with a measurement."}, "notes": ["By symmetry, the optical modes are 5Ag + 4B1g + B2g + 5B3g, seen in Raman spectra alone; 6B1u + 6B2u + 4B3u, seen in infrared spectra alone; and 2Au, seen in neither.", "Only a few kinds of bond are examined in naming a mode's motion, so it may also stretch others.", "The lines are at their harmonic, transverse frequencies, and a negative one is imaginary. Stability away from Γ wasn't calculated. Intensities are areas, averaged over directions and for a mole of the formula as it's written. A relative one has the largest as 100, and is null where symmetry forbids the line. Brackets give the direction of the field that is absorbed. Only the main shares of the kinetic energy are given.", "The remaining notes are on the crystal's structure and ground state.", "The gap in r²SCAN is typically 20 to 30% too narrow, by our tests."], "caution": "Some of these results are doubtful; see the notes after them.", "values": {"infrared_active_lines": 16, "strongest_line_cm-1": 625, "its_intensity_km_per_mol": 2954, "total_intensity_km_per_mol": 13071, "highest_polar_longitudinal_frequency_cm-1": 1488, "lines": [{"frequency_cm-1": -11, "symmetry": "B1u (∥ c)", "relative_intensity": 10, "raman_active": false, "kinetic_energy": "H 57%, Mg 34%"}, {"frequency_cm-1": 74, "symmetry": "B1g", "relative_intensity": null, "raman_active": true, "kinetic_energy": "Ba 95%"}, {"frequency_cm-1": 80, "symmetry": "B3g", "relative_intensity": null, "raman_active": true, "kinetic_energy": "Ba 92%"}, {"frequency_cm-1": 81, "symmetry": "Ag", "relative_intensity": null, "raman_active": true, "kinetic_energy": "Ba 97%"}, {"frequency_cm-1": 148, "symmetry": "B3u (∥ a)", "relative_intensity": 1, "raman_active": false, "kinetic_energy": "Mg 77%, Ba 16%"}, {"frequency_cm-1": 156, "symmetry": "B2u (∥ b)", "relative_intensity": 6, "raman_active": false, "kinetic_energy": "Mg 73%, Ba 17%"}, {"frequency_cm-1": 177, "symmetry": "B1g", "relative_intensity": null, "raman_active": true, "kinetic_energy": "Mg 95%"}, {"frequency_cm-1": 249, "symmetry": "Ag", "relative_intensity": null, "raman_active": true, "kinetic_energy": "Mg 92%"}, {"frequency_cm-1": 265, "symmetry": "B3g", "relative_intensity": null, "raman_active": true, "kinetic_energy": "Mg 84%"}, {"frequency_cm-1": 296, "symmetry": "B1u (∥ c)", "relative_intensity": 0, "raman_active": false, "kinetic_energy": "H 51%, Mg 41%"}, {"frequency_cm-1": 408, "symmetry": "B3u (∥ a)", "relative_intensity": 93, "raman_active": false, "kinetic_energy": "H 92%"}, {"frequency_cm-1": 548, "symmetry": "Au", "relative_intensity": null, "raman_active": false, "kinetic_energy": "H 100%"}, {"frequency_cm-1": 579, "symmetry": "B2u (∥ b)", "relative_intensity": 42, "raman_active": false, "kinetic_energy": "H 96%"}, {"frequency_cm-1": 625, "symmetry": "B1u (∥ c)", "relative_intensity": 100, "raman_active": false, "kinetic_energy": "H 93%"}, {"frequency_cm-1": 637, "symmetry": "B2u (∥ b)", "relative_intensity": 54, "raman_active": false, "kinetic_energy": "H 93%"}, {"frequency_cm-1": 688, "symmetry": "Ag", "relative_intensity": null, "raman_active": true, "kinetic_energy": "H 97%"}, {"frequency_cm-1": 707, "symmetry": "B3u (∥ a)", "relative_intensity": 58, "raman_active": false, "kinetic_energy": "H 99%"}, {"frequency_cm-1": 709, "symmetry": "B1u (∥ c)", "relative_intensity": 12, "raman_active": false, "kinetic_energy": "H 100%"}, {"frequency_cm-1": 710, "symmetry": "B3g", "relative_intensity": null, "raman_active": true, "kinetic_energy": "H 95%"}, {"frequency_cm-1": 720, "symmetry": "Au", "relative_intensity": null, "raman_active": false, "kinetic_energy": "H 100%"}, {"frequency_cm-1": 723, "symmetry": "B3g", "relative_intensity": null, "raman_active": true, "kinetic_energy": "H 97%"}, {"frequency_cm-1": 799, "symmetry": "B1g", "relative_intensity": null, "raman_active": true, "kinetic_energy": "H 100%"}, {"frequency_cm-1": 852, "symmetry": "B2g", "relative_intensity": null, "raman_active": true, "kinetic_energy": "H 100%"}, {"frequency_cm-1": 916, "symmetry": "Ag", "relative_intensity": null, "raman_active": true, "kinetic_energy": "H 99%"}, {"frequency_cm-1": 954, "symmetry": "B2u (∥ b)", "relative_intensity": 12, "raman_active": false, "kinetic_energy": "H 100%"}, {"frequency_cm-1": 1021, "symmetry": "B1g", "relative_intensity": null, "raman_active": true, "kinetic_energy": "H 100%", "motion": "stretches Mg–H"}, {"frequency_cm-1": 1048, "symmetry": "B3u (∥ a)", "relative_intensity": 6, "raman_active": false, "kinetic_energy": "H 100%", "motion": "stretches Mg–H"}, {"frequency_cm-1": 1066, "symmetry": "B1u (∥ c)", "relative_intensity": 12, "raman_active": false, "kinetic_energy": "H 99%", "motion": "stretches Mg–H"}, {"frequency_cm-1": 1140, "symmetry": "B3g", "relative_intensity": null, "raman_active": true, "kinetic_energy": "H 98%", "motion": "stretches Mg–H"}, {"frequency_cm-1": 1237, "symmetry": "B2u (∥ b)", "relative_intensity": 13, "raman_active": false, "kinetic_energy": "H 99%", "motion": "stretches Mg–H"}, {"frequency_cm-1": 1260, "symmetry": "Ag", "relative_intensity": null, "raman_active": true, "kinetic_energy": "H 98%", "motion": "stretches Mg–H"}, {"frequency_cm-1": 1354, "symmetry": "B1u (∥ c)", "relative_intensity": 18, "raman_active": false, "kinetic_energy": "H 99%", "motion": "stretches Mg–H"}, {"frequency_cm-1": 1476, "symmetry": "B2u (∥ b)", "relative_intensity": 5, "raman_active": false, "kinetic_energy": "H 100%", "motion": "stretches Mg–H"}]}, "structure": {"cell": {"a": 4.17, "b": 13.681, "c": 5.68}, "sites": [["Ba", "4c", 0, 0.3629, 0.25], ["Mg", "4c", 0, 0.0961, 0.25], ["H", "4a", 0, 0, 0], ["H", "4c", 0, 0.5836, 0.25], ["H", "8f", 0, 0.1891, 0.0083]], "relaxed_in": "r²SCAN", "starting_structure": "a calculated one from the Materials Project"}, "ground_state": {"method": "r²SCAN", "program": "dft", "energy_above_hull_meV_per_atom": 5, "magnetic_order": "none"}, "notes_on_the_results": {"notes": ["The second strongest line, at 408 cm⁻¹, is 93% as strong as the strongest, so a small error could make them change places.", "The Born charges, as means over directions and each element's atoms, are 2.40 for Ba, 1.74 for Mg and −1.04 for H.", "The lowest vibration at Γ, at 11i cm⁻¹, is too near zero to tell whether the crystal would distort."]}, "run_times": {"this_property": ["r²SCAN DFPT Γ-point phonons, permittivity and Born charges with their ground state (12 atoms, 72 k-points, further k-points of its own for the field's response): 18 s on 16 vCPUs (AMD EPYC)."]}}